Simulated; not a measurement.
{"formula": "Y5BiTe4", "space_group": "I4/mmm", "property": "plasma frequency and Fermi velocity", "method": {"name": "r²SCAN+rVV10", "program": "The DFT code and BoltzTraP2 26.3.1", "known_error": "In our tests on 28 metals, its plasma frequencies missed the measured ones by 13% in the median and were mostly too high, most of all in the magnets Fe and FeSn, at 1.7 and 2.6 times the measured."}, "notes": ["BoltzTraP2 interpolated the bands from 8514 irreducible k-points. The sums over the Fermi surface are at 300 K, without spin–orbit coupling. The plasma frequency is Drude's, unscreened. All electrons are taken to have one mean free path λ, which isn't calculated. Correlations that make electrons heavier are left out."], "values": {"plasma_frequency_eV": 4.93, "rms_fermi_velocity_1e5_m_per_s": 7.33, "resistivity_times_mean_free_path_1e-16_ohm_m2": 15.5, "lowest_plasma_frequency_eV": 4.51, "highest_plasma_frequency_eV": 5.12, "resistivity_times_mean_free_path_along_best_axis_1e-16_ohm_m2": 14.2, "resistivity_times_mean_free_path_along_worst_axis_1e-16_ohm_m2": 18.8}, "structure": {"cell": {"a": 4.363, "c": 30.853}, "sites": [["Y", "2a", 0, 0, 0], ["Y", "4e", 0, 0, 0.2015], ["Y", "4e", 0, 0, 0.3999], ["Bi", "2b", 0, 0, 0.5], ["Te", "4e", 0, 0, 0.101], ["Te", "4e", 0, 0, 0.3005]], "relaxed_in": "r²SCAN+rVV10", "starting_structure": "a calculated one from the Alexandria database"}, "ground_state": {"method": "r²SCAN+rVV10", "program": "dft", "energy_above_hull_meV_per_atom": 24, "magnetic_order": "none"}, "notes_on_the_results": {"notes": ["The plasma frequency is 5.12 eV in the ab plane and 4.51 along c, with a root mean square of 4.93. On their own k-mesh, these sums have 0.51 states per eV and atom at the Fermi level.", "The resistivity times λ is 14.2 × 10⁻¹⁶ Ω m² in the ab plane and 18.8 along c, with a harmonic mean of 15.5."]}, "run_times": {"this_property": ["r²SCAN+rVV10 single point with band energies, 19 runs (10 atoms, 243 k-points): from 10 s (bands at 198 k-points) to 72 s (bands at 1,419 k-points) on 16 vCPUs, summing to 11 min.", "BoltzTraP2, band interpolation and Boltzmann transport, 6 runs (10 atoms, 9 bands): from 10 s (35 irreducible k-points) to 2.1 min (3,139 irreducible k-points) on 4 vCPUs (AMD EPYC), summing to 3.1 min.", "BoltzTraP2, band interpolation and Boltzmann transport (10 atoms, 9 bands, 8,514 irreducible k-points): 5.4 min on 32 vCPUs (AMD EPYC).", "Together these used 6.0 vCPU-hours."]}}